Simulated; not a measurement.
{"formula": "Ca3Au14Bi", "space_group": "P3m1", "property": "orbital make-up of the electronic states", "method": {"name": "r²SCAN, with Löwdin's projections of the states", "program": "our DFT code", "known_error": "In our tests on 61 crystals, our DFT code and VASP agreed within 0.05 eV on a centre and 1 point on a share nine times in ten, but another choice of orbitals often changes a share by 10 to 60% of itself, and typically moves a centre by 0.1 eV, or by 0.3 for an early metal's d and 0.7 for a metal's p."}, "notes": ["Our DFT code projects the states on free atoms' orbitals, made orthogonal by Löwdin's method, and our own script averages over energy, so counts and shares are approximate.", "A shell's centre is the mean energy of the middle 80% of its filled states, over all its element's atoms, and its marks are the means around their 10% and 90% points. Its count includes its share of the bonds, so a formally empty shell has one too.", "Energies are from the Fermi level, and states are counted down to −12 eV, or −17 for Bi 6s and Bi 6p. A shell may have gaps between its marks, so its centre is a mean and needn't be a level. Weight in a distant band can pull a mark far out, and the centre too.", "Densities of states are of both spins, and are converged to about 5%, except beside narrow peaks and in dips. Those at the Fermi level are averaged over about 0.1 eV, so beside a steep edge they take in its tail.", "The empty d shell of Ca is projected on for the shares, and not for the counts.", "The d shell of Ca is wide enough to take in part of the neighbours' states, so its weight at the Fermi level can be too high.", "These states are calculated without spin–orbit coupling, which would split Au 5d and Bi 6p."], "caution": "Some of these results are doubtful; see the notes after them.", "structure": {"cell": {"a": 5.535, "c": 13.747}, "sites": [["Ca", "1a", 0, 0, 0], ["Ca", "1b", "1/3", "2/3", 0.3224], ["Ca", "1c", "2/3", "1/3", 0.6468], ["Au", "1a", 0, 0, 0.2451], ["Au", "1a", 0, 0, 0.6098], ["Au", "1b", "1/3", "2/3", 0.5696], ["Au", "1b", "1/3", "2/3", 0.9485], ["Au", "1c", "2/3", "1/3", 0.2815], ["Au", "3d", 0.1673, 0.8327, 0.7748], ["Au", "3d", 0.4995, 0.5005, 0.1187], ["Au", "3d", 0.8339, 0.1661, 0.4455], ["Bi", "1c", "2/3", "1/3", 0.8998]], "relaxed_in": "r²SCAN", "starting_structure": "a calculated one from the Materials Project"}, "values": {"filled_shells": {"Au 5d": {"electrons_per_atom": 9.8, "centre_eV": -4.51, "lower_mark_eV": -6.3, "upper_mark_eV": -2.8}, "Bi 6s": {"electrons_per_atom": 1.9, "centre_eV": -10.85, "lower_mark_eV": -11.6, "upper_mark_eV": -4.6}, "Bi 6p": {"electrons_per_atom": 3.9, "centre_eV": -2.71, "lower_mark_eV": -6.2, "upper_mark_eV": -0.4}}, "states_at_the_fermi_level_per_eV_per_atom": 0.26, "mean_states_per_eV_per_atom_in_ranges_from_the_fermi_level": {"−1.5 to 0 eV": 0.3, "−0.3 to 0 eV": 0.26, "0 to 0.3 eV": 0.31, "0 to 1.5 eV": 0.29}, "shares_at_the_fermi_level_percent": {"Au 5d": 20, "Bi 6p": 13, "Ca 3d": 12, "Bi 6s": 1, "the rest": 55}, "states_at_the_fermi_level_per_eV_per_atom_of_its_element": {"Ca 3d": 0.18, "Au 5d": 0.066, "Bi 6s": 0.028, "Bi 6p": 0.6}}, "ground_state": {"method": "r²SCAN", "program": "our DFT code", "energy_above_hull_meV_per_atom": 7, "magnetic_order": "none"}, "notes_on_the_results": {"notes": ["Within 1.5 eV of the Fermi level the density of states, per eV and atom and averaged over about 0.1 eV, is highest (0.49) at +0.30 eV. It stays above half of that from +0.12 to +0.78 eV. Within 1.5 eV of the Fermi level it is lowest (0.15) at +1.35 eV.", "The rest of the states lies in shells that aren't named, such as most elements' outer s, or in no orbital, as between the atoms. At the Fermi level it is so large that the named shells are a poor description. Most metals' empty p shells aren't projected on, so their neighbours' counts and shares take in part of that weight."]}, "run_times": {"this_property": ["Our DFT code, r²SCAN single point with density of states, 2 runs (18 atoms, 192 k-points, 980-point k-mesh for the density of states): 85 s to 2.3 min each on 16 vCPUs.", "Of these, the runs added for the analysis of the shells (methods run: r²SCAN) used 37 vCPU-minutes.", "Of these, the runs added for the analysis of the Fermi level (methods run: r²SCAN) used 23 vCPU-minutes.", "A calculation may also rest on runs that weren't added for it."]}}